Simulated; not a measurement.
{"formula": "YSc2In3Se6", "space_group": "C2/m", "property": "point defect", "of": {"defect": "Zr on Y's site"}, "method": {"name": "r²SCAN+rVV10 supercell at one k-point, searched from several starting structures in PBEsol, corrected for its size, and set against HSE06's band edges", "program": "VASP 6.6.1, with our DFT code for the band edges and the permittivity, and pydefect 0.10.1 for the correction"}, "notes": ["Charges from +1 to −3 were calculated, in a supercell of 48 atoms whose images lie 11.2 Å apart. There, at one mean-value k-point, away from Γ, VASP relaxed 20 defect structures with PBEsol, and then, with r²SCAN+rVV10, the best at each charge that the defect held. A relaxation stops, often at its first step in the second functional, once it is predicted to gain under 4 meV more in the first or 8 meV in the second, and that gain is counted. One that runs out of steps may have up to 50 meV left. The size correction (after Kumagai and Oba) uses a static permittivity of 30 to 54 by axis.", "Where Zr has a partly filled d or f shell, its levels are less sure, since r²SCAN misplaces such a shell."], "caution": "Some of these results are doubtful; see the notes after them.", "values": {"host_band_gap_eV": 0.73, "stable_charges": [1, 0, -1], "transition_levels": [{"charges": "+1/0", "above_valence_band_eV": 0.26, "below_conduction_band_eV": 0.47}, {"charges": "0/-1", "above_valence_band_eV": 0.49, "below_conduction_band_eV": 0.24}], "formation_energy_with_fermi_level_at_valence_band_top_eV": {"+1": 0.22, "0": 0.48, "-1": 0.96, "-2": 1.88}, "formation_energy_with_fermi_level_in_mid_gap_eV": 0.48, "growth_for_these_energies": {"favours_the_defect": "most", "chemical_potentials_from_elements_at_0_K_eV": {"Zr": -2.09, "Y": -3.52}, "in_equilibrium_with": ["the phases into which the crystal would decompose, in its place", "elemental In", "solid InSe from the Materials Project", "solid Y₂Se₃ from the Materials Project", "solid ZrSe₂ from the Materials Project"]}, "unpaired_electrons": {"+1": 0, "0": 1, "-1": 2}, "capture_of_a_carrier": {"charge_before": 1, "captures": "electron", "zero_phonon_line_eV": 0.47, "relaxation_energy_eV": 0.14, "mean_phonon_energy_meV": null, "huang_rhys_factor": null, "classical_barrier_to_nonradiative_capture_eV": null, "emission_peak_if_radiative_eV": 0.33, "emission_width_at_300_K_eV": 0.2}}, "structure": {"cell": {"a": 6.879, "b": 11.895, "c": 7.959, "beta": 106.67}, "sites": [["Y", "2a", 0, 0, 0], ["Sc", "4g", 0, 0.3332, 0], ["In", "2d", 0, 0.5, 0.5], ["In", "4h", 0, 0.1625, 0.5], ["Se", "4i", 0.2799, 0, 0.7994], ["Se", "8j", 0.2414, 0.1733, 0.2053]], "relaxed_in": "r²SCAN+rVV10", "starting_structure": "a calculated one from the Alexandria database"}, "ground_state": {"method": "r²SCAN+rVV10", "program": "our DFT code", "energy_above_hull_meV_per_atom": 40, "magnetic_order": "none"}, "notes_on_the_results": {"notes": ["Aligned by the mean electrostatic potential, HSE06's valence-band top lies 0.09 eV below r²SCAN+rVV10's, and its conduction-band bottom 0.18 eV above r²SCAN+rVV10's, whose gap is 0.46 eV with the supercell's settings. Unless it is said below, a deep level stays put while those edges move, so its depth changes by that edge's shift.", "At a charge of +1, it has 6 Se at 2.72 Å, where Y had 6 Se at 2.84 Å. At a charge of 0, with one unpaired electron and 47% of the atoms' spin on one Zr, it has 6 Se at 2.75 Å, where Y had 6 Se at 2.84 Å. At a charge of −1, with two unpaired electrons and 38% of the atoms' spin on one Zr, it has 6 Se at 2.77 Å, where Y had 6 Se at 2.84 Å.", "These energies put the crystal 40 meV per atom above its competing phases of other formulas, so it is taken as level with them, which narrows the chemical potentials' range or fixes them.", "At a charge of +1 the defect can capture an electron from the conduction-band bottom, which frees 0.47 eV. The atoms then move, by 1.1 amu^½ Å in mass-weighted distance, and give 0.14 eV to phonons, so the emission peaks at 0.33 eV. Of that relaxation, 0.11 eV is the correction for the cell's size, mostly for the ions' polarisation beyond it. The motion and its forces are only those within the cell. They relax too little within the cell for the phonons' energy to be told from noise, but by a classical estimate the band is 0.20 eV wide at half its height at 300 K. As it came, that energy is 21 meV, for a Huang–Rhys factor of 6.6, which is only for information. The two states' parabolas cross 0.20 eV up, which is the classical barrier to capture without light. Any error in HSE06's gap passes into these energies. This isn't the light of a transition within Zr's own d or f shells, which wasn't calculated. With so little relaxation the barrier can't be told from noise either. In our tests in GaN, this method's emission peaks were 0.15 to 0.9 eV too low.", "At a charge of −2, where it isn't stable, the last carriers may be the band's own, which only so small a cell holds near the defect. The charge 0 is stable by only 0.12 eV, which is within this method's error, so it may not be stable at all. Each charge's spin was chosen at a k-point that splits degenerate levels, and in PBEsol unless another came close there, so a higher one may be the true one. Only the nearest neighbours are listed, so longer bonds may be left out.", "The remaining notes are on the crystal's structure and ground state.", "In r²SCAN+rVV10, a gap as narrow as this crystal's is often half the real one, or less."], "on_the_method": {"known_error": "Twenty donors' levels were 0.15 eV from measured ones on average, but the seven deeper than 0.1 eV were 0.4 off and the worst 1.4; formation energies were 0.5 eV off for Schottky and Frenkel pairs, nearly all in halides, and a like calculation of neutral oxygen vacancies was 0.8 eV off."}}, "run_times": {"this_property": ["Our DFT code, r²SCAN single point (12 atoms, 30 k-points): 13 s on 4 vCPUs (AMD EPYC).", "Our DFT code, r²SCAN single point (12 atoms, 160 k-points): 11 s on 16 vCPUs (AMD EPYC).", "Our DFT code, r²SCAN single point with band energies, 2 runs (12 atoms, 84 k-points): 10 s (bands at 36 k-points) and 17 s (bands at 135 k-points) on 16 vCPUs (AMD EPYC).", "Our DFT code, HSE06 single point with band energies (12 atoms, 48 k-points, bands at 4 k-points): 3.6 min on 16 vCPUs (AMD EPYC).", "Our DFT code, r²SCAN single point with band energies (12 atoms, 63 k-points, bands at 4 k-points): 14 s on 4 vCPUs (AMD EPYC).", "Our DFT code, r²SCAN DFPT Γ-point phonons, permittivity and Born charges with their ground state (12 atoms, 84 k-points, 525-point k-mesh for the density and further k-points of its own for the field's response): 5.2 min on 16 vCPUs (AMD EPYC).", "pydefect, finite-size charge corrections, 24 runs: 2 to 3 s each on 4 vCPUs, summing to 55 s.", "Its runs, timed or not, include those on the perfect crystal, and any on an element, but not those behind its hull of competing phases."]}}